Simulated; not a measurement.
{"formula": "MgHg3Te4", "space_group": "P-43m", "property": "point defect", "of": {"defect": "Ni on Mg's site"}, "method": {"name": "r²SCAN+rVV10 supercell at one k-point, searched from several starting structures in PBEsol, corrected for its size, and set against HSE06's band edges", "program": "VASP 6.6.1, with our DFT code for the band edges and the permittivity, and pydefect 0.10.1 for the correction", "known_error": "Twenty-nine levels of Ti to Cu, nearly all in tetrahedral semiconductors, were 0.2 eV from measured ones on average, but both in gaps of over 3.5 eV were 0.8 too high; formation energies were 0.5 eV off for Schottky and Frenkel pairs, nearly all in halides, and a like calculation of neutral oxygen vacancies was 0.8 eV off."}, "notes": ["Charges from +4 to −2 were calculated, in a supercell of 48 atoms whose images lie 11.3 Å apart. There, at one mean-value k-point, away from Γ, VASP relaxed 31 defect structures with PBEsol, and then, with r²SCAN+rVV10, the best at each charge that the defect held. A relaxation stops, often at its first step in the second functional, once it is predicted to gain under 4 meV more in the first or 8 meV in the second, and that gain is counted. One that runs out of steps may have up to 50 meV left. The size correction (after Kumagai and Oba) uses a static permittivity of 16.8, from our DFT code's perturbation theory with r²SCAN. That functional gives this crystal a direct gap of only 0.40 eV, so the permittivity is a rough one, from a coarse k-mesh that avoids the points of high symmetry.", "Where Ni has a partly filled d or f shell, its levels are less sure, since r²SCAN misplaces such a shell.", "The remaining notes are on the crystal's structure and ground state.", "The ground state's two gaps alone don't show whether spin–orbit coupling has inverted the bands.", "With spin–orbit coupling a gap in r²SCAN+rVV10 is usually too narrow, unless the bands are inverted, so it needn't be nearer the real one than the gap without."], "caution": "Some of these results are doubtful; see the notes after them.", "structure": {"cell": {"a": 6.504}, "sites": [["Mg", "1a", 0, 0, 0], ["Hg", "3c", 0, 0.5, 0.5], ["Te", "4e", 0.2473, 0.2473, 0.2473]], "relaxed_in": "r²SCAN+rVV10", "starting_structure": "a calculated one, made by putting other elements into a structure from the Materials Project or the Crystallography Open Database and relaxing it with the learned potential PET-OMat"}, "values": {"host_band_gap_eV": 0.77, "stable_charges": [1, 0, -1], "transition_levels": [{"charges": "+1/0", "above_valence_band_eV": 0.02, "below_conduction_band_eV": 0.74}, {"charges": "0/-1", "above_valence_band_eV": 0.73, "below_conduction_band_eV": 0.04}], "formation_energy_with_fermi_level_at_valence_band_top_eV": {"+3": 1.48, "+2": 0.95, "+1": 0.62, "0": 0.64, "-1": 1.38, "-2": 2.58}, "formation_energy_with_fermi_level_in_mid_gap_eV": 0.64, "growth_for_these_energies": {"favours_the_defect": "most", "chemical_potentials_from_elements_at_0_K_eV": {"Ni": -0.11, "Mg": -1.74}, "in_equilibrium_with": ["the phases into which the crystal would decompose, in its place", "elemental Hg", "solid HgTe from the Materials Project", "solid MgTe from the Materials Project", "solid Ni₃Te₄ (structure by analogy)"]}, "unpaired_electrons": {"+1": 3, "0": 2, "-1": 1}}, "ground_state": {"method": "r²SCAN+rVV10", "program": "our DFT code", "energy_above_hull_meV_per_atom": 13, "magnetic_order": "none"}, "notes_on_the_results": {"notes": ["Aligned by the mean electrostatic potential, HSE06's valence-band top lies 0.21 eV below r²SCAN+rVV10's, and its conduction-band bottom 0.19 eV above r²SCAN+rVV10's, whose gap is 0.36 eV with the supercell's settings. These values leave out spin–orbit coupling, which narrows the ground state's gap by 0.24 eV. Unless it is said below, a deep level stays put while those edges move, so its depth changes by that edge's shift.", "At a charge of 0, with two unpaired electrons and 73% of the atoms' spin on one Ni, it has 4 Te at 2.54 to 2.56 Å, where Mg had 4 Te at 2.79 Å. At a charge of −1, with one unpaired electron and 84% of the atoms' spin on one Ni, it has 4 Te at 2.52 Å, where Mg had 4 Te at 2.79 Å. At a charge of +1, with three unpaired electrons and 53% of the atoms' spin on one Ni, it has 4 Te at 2.53 Å, where Mg had 4 Te at 2.79 Å.", "These energies put the crystal 13 meV per atom above its competing phases of other formulas, which is within the functional's error, so it is taken as level with them, which narrows the chemical potentials' range or fixes them.", "With the Fermi level at the valence-band top, the formation energy is 2.25 eV at a charge of +4. By these runs that charge is never stable, and in a larger cell the defect may not keep it.", "At a charge of +3, +2 and −2, where it isn't stable, the last carriers may be the band's own, which only so small a cell holds near the defect. The level (+1/0) lies inside r²SCAN's own valence band, and would leave the gap if it moved with that edge to HSE06's. The level (0/−1) lies inside r²SCAN's own conduction band, and would leave the gap if it moved with that edge to HSE06's. The level (+1/0) lies so near the valence-band top that the charge +1 may not be stable. The level (0/−1) lies so near the conduction-band bottom that the charge −1 may not be stable. An electron that might trap itself beside it wasn't sought. Only the nearest neighbours are listed, so longer bonds may be left out.", "Another form of this crystal is 1 meV per atom lower, so this one may be unstable to a distortion that this supercell can't hold.", "The remaining notes are on the crystal's structure and ground state.", "In r²SCAN+rVV10, a gap as narrow as this crystal's is often half the real one, or less."]}, "run_times": {"this_property": ["Our DFT code, r²SCAN single point, 2 runs (8 atoms): 5 s (32 k-points) and 10 s (128 k-points) on 4 vCPUs (Intel Xeon 6975P-C).", "Our DFT code, r²SCAN single point with band energies, 3 runs (8 atoms, 5×5×5 k-mesh): from 7 s (bands at 4 k-points) to 26 s (bands at 36 k-points) on 4 vCPUs, summing to 45 s.", "Our DFT code, HSE06 single point with band energies (8 atoms, 54 k-points, bands at 1 k-point): 41 s on 16 vCPUs (AMD EPYC).", "Our DFT code, r²SCAN DFPT permittivity and Born charges with their ground state (8 atoms, 32 k-points): 5.0 min on 4 vCPUs (Intel Xeon 6975P-C).", "Our DFT code, r²SCAN DFPT Γ-point phonons with their ground state (8 atoms, 32 k-points): 13 min on 4 vCPUs (Intel Xeon 6975P-C).", "pydefect, finite-size charge corrections, 33 runs: 2 to 3 s each on 4 vCPUs, summing to 88 s.", "Its runs, timed or not, include those on the perfect crystal, and any on an element, but not those behind its hull of competing phases."]}}